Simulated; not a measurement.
{"formula": "PdSn2", "space_group": "I4_1/acd", "property": "relaxed structure and ground state", "method": {"name": "B3LYP", "program": "dft", "in_general": "The crystal is relaxed with density functional theory in a plane-wave PAW code, using B3LYP, a hybrid functional that was fitted to molecules, with a fifth of exact exchange, with spin. DFT starts from a learned potential's guess (PET-MAD or PET-OMat) where that lies near the starting structure, and from the starting structure too where the guess goes far. A few collinear magnetic orders are tried wherever a moment survives, and the relaxation keeps the starting symmetry unless such an order lowers it. All this is at 0 K, for perfectly ordered crystals, without zero-point energy, spin–orbit coupling, a Hubbard U or long-range dispersion forces. Here r²SCAN relaxes each crystal first and searches its magnetic orders. B3LYP then relaxes it again on a coarser k-mesh, and its energy is corrected to the usual mesh by the change that r²SCAN shows between the two. In HSE06, where we tested it, that leaves an error of about 2 meV per atom in an insulator, and up to 20 in a metal. Where both functionals give a crystal no moments and a gap of over 0.15 eV, and r²SCAN shows that the coarser mesh displaces its structure, that is corrected in the same way."}, "notes": ["B3LYP began from r²SCAN's result, and ran on a coarser k-mesh. Its energy is corrected to the usual mesh by the change that r²SCAN shows between the two, which in a metal leaves it uncertain by 5 to 20 meV per atom."], "structure": {"origin_choice": 2, "cell": {"a": 6.683, "c": 24.881}, "sites": [["Pd", "16d", 0, 0.25, 0.3163], ["Sn", "16e", 0.2506, 0, 0.25], ["Sn", "16f", 0.1586, 0.4086, 0.125]], "relaxed_in": "B3LYP", "starting_structure": "a measured one from the Crystallography Open Database", "before_relaxation": {"space_group": "I4_1/acd", "origin_choice": 2, "cell": {"a": 6.491, "c": 24.353}, "sites": [["Pd", "16d", 0, 0.25, 0.3167], ["Sn", "16e", 0.2474, 0, 0.25], ["Sn", "16f", 0.1578, 0.4078, 0.125]]}}, "values": {"volume_Å3_per_atom": 23.15, "density_g_per_cm3": 8.22, "formation_energy_eV_per_atom": -0.268, "band_gap_eV": 0.0, "magnetic_order": "none"}, "measured": ["Measured at an unlisted temperature: a = 6.491 Å and c = 24.353 Å (Solid State Sciences 6, 147, 2004; COD 1536200). The relaxed volume is 8.3% larger. In the measured cell, the relaxed fractional coordinates put every atom within 0.03 Å of its measured place."], "notes_on_the_results": {"notes": ["Relaxed PdSn₂: space group I4_1/acd, 24 atoms in the primitive cell, 23.15 Å³ per atom, 8.22 g/cm³", "Neighbours: Pd has 8 Sn (4 at 2.88 and 4 at 2.91 Å) and 1 Pd at 2.92 Å. Sn1 has 4 Pd at 2.88 Å and 6 Sn (2 at 3.23 and 4 at 3.34 Å). Sn2 has 4 Pd at 2.91 Å and 3 Sn (1 at 3.00 and 2 at 3.23 Å).", "Formation energy: −0.268 eV per atom, from fcc Pd (space group Fm-3m, ferromagnetic in the lowest state that our search found in B3LYP, unlike the real metal) and grey Sn (space group Fd-3m).", "Magnetism: no moments. No lower state with moments came from a search in r²SCAN, or from a start with high spins in B3LYP.", "r²SCAN had relaxed the crystal to 21.83 Å³ per atom.", "Band gap (B3LYP): none, so it is a metal."]}, "run_times": {"this_calculation": ["The learned potential PET-MAD, first guess at the structure, which DFT may not use (24 atoms): 11 s on 4 vCPUs (AMD EPYC).", "r²SCAN single point, 3 runs (24 atoms): from 23 s (25 k-points) to 34 s (25 k-points, spin-polarised) on 4 vCPUs (Intel Xeon), summing to 83 s.", "r²SCAN single point, 4 runs (24 atoms): from 12 s (64 k-points, spin-polarised, light settings) to 15 s (243 k-points) on 16 vCPUs (AMD EPYC), summing to 54 s.", "r²SCAN relaxation (24 atoms, 72 k-points, 4 steps): 12 s on 16 vCPUs (AMD EPYC).", "B3LYP single point, 3 runs (24 atoms, 25 k-points): from 84 s to 5.9 min (spin-polarised) on 32 vCPUs (AMD EPYC), summing to 12 min.", "B3LYP relaxation (24 atoms, 25 k-points, 6 steps): 9.0 min on 32 vCPUs (AMD EPYC).", "Together these used 12 vCPU-hours."]}}